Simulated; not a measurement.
{"formula": "Ba2ScMg3Sn4", "space_group": "P-4m2", "property": "plasma frequency and Fermi velocity", "method": {"name": "r²SCAN", "program": "The DFT code and BoltzTraP2 26.3.1", "known_error": "In our tests on 28 metals, its plasma frequencies missed the measured ones by 13% in the median and were mostly too high, most of all in the magnets Fe and FeSn, at 1.7 and 2.6 times the measured."}, "notes": ["BoltzTraP2 interpolated the bands from 192 irreducible k-points. The sums over the Fermi surface are at 300 K, without spin–orbit coupling. The plasma frequency is Drude's, unscreened. All electrons are taken to have one mean free path λ, which isn't calculated. Correlations that make electrons heavier are left out."], "structure": {"cell": {"a": 5.002, "c": 11.906}, "sites": [["Ba", "2g", 0, 0.5, 0.2657], ["Sc", "1a", 0, 0, 0], ["Mg", "1b", 0.5, 0.5, 0], ["Mg", "2g", 0, 0.5, 0.6264], ["Sn", "1c", 0.5, 0.5, 0.5], ["Sn", "1d", 0, 0, 0.5], ["Sn", "2g", 0, 0.5, 0.8675]], "relaxed_in": "r²SCAN", "starting_structure": "a calculated one from the Alexandria database"}, "values": {"plasma_frequency_eV": 3.9, "rms_fermi_velocity_1e5_m_per_s": 7.46, "resistivity_times_mean_free_path_1e-16_ohm_m2": 31.3, "lowest_plasma_frequency_eV": 1.12, "highest_plasma_frequency_eV": 4.72, "resistivity_times_mean_free_path_along_best_axis_1e-16_ohm_m2": 23.2, "resistivity_times_mean_free_path_along_worst_axis_1e-16_ohm_m2": 103}, "ground_state": {"method": "r²SCAN", "program": "dft", "energy_above_hull_meV_per_atom": 35, "magnetic_order": "none"}, "notes_on_the_results": {"notes": ["The plasma frequency is 4.72 eV in the ab plane and 1.12 along c, with a root mean square of 3.90. On their own k-mesh, these sums have 0.31 states per eV and atom at the Fermi level.", "The resistivity times λ is 23.2 × 10⁻¹⁶ Ω m² in the ab plane and 103 along c, with a harmonic mean of 31.3."]}, "run_times": {"this_property": ["r²SCAN single point with band energies (10 atoms, 144 k-points, bands at 40 k-points): 22 s on 4 vCPUs (AMD EPYC).", "r²SCAN single point with band energies, 4 runs (10 atoms, 144 k-points): from 13 s (bands at 84 k-points) to 42 s (bands at 320 k-points) on 16 vCPUs (AMD EPYC), summing to 1.7 min.", "BoltzTraP2, band interpolation and Boltzmann transport, 3 runs (10 atoms, 3 bands): from 3 s (40 irreducible k-points) to 5 s (192 irreducible k-points) on 4 vCPUs (Intel Xeon), summing to 13 s.", "Together these used 30 vCPU-minutes."]}}